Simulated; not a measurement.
{"formula": "Rb2UO2Se2", "space_group": "C2/m", "property": "electric field gradients and quadrupole couplings", "method": {"name": "r²SCAN+rVV10", "program": "dft", "known_error": "In our tests on 74 crystals, 83 quadrupole couplings of various elements lay typically 10% from the measured ones, and within 25% four times in five, though small ones can be far off."}, "notes": ["The gradients are for atoms at rest. Vzz is the tensor's principal value of largest size. A coupling is the size of eQVzz/h, for the isotope's tabulated quadrupole moment Q (Stone, IAEA, INDC(NDS)-0833, 2021). The gradients are calculated with harder PAW data than usual, which can change the gradients at elements other than U by about a tenth.", "Spin–orbit coupling is left out, which can move the gradients at and beside U. In our tests it moved some heavy elements' by next to nothing, and Bi's in Bi₂Se₃ by over half.", "The remaining notes are on the crystal's structure and ground state.", "The gap in r²SCAN+rVV10 is typically 20 to 30% too narrow, by our tests.", "With spin–orbit coupling a gap in r²SCAN+rVV10 is usually too narrow, so it needn't be nearer the real one than the gap without."], "values": {"sites": {"Rb": {"Vzz_1e21_V_per_m2": -0.47, "asymmetry": 0.46, "isotope": "87Rb", "quadrupole_coupling_size_MHz": 1.52, "highest_NQR_line_MHz": 0.784}, "U": {"Vzz_1e21_V_per_m2": 43.2, "asymmetry": 0.56, "Vzz_axis": "towards a neighbouring O"}, "O": {"Vzz_1e21_V_per_m2": 0.82, "asymmetry": 0.67, "isotope": "17O", "quadrupole_coupling_size_MHz": 0.505, "highest_NQR_line_MHz": 0.141}, "Se": {"Vzz_1e21_V_per_m2": -11.3, "asymmetry": 0.09}}}, "structure": {"cell": {"a": 13.059, "b": 4.236, "c": 7.732, "beta": 120.48}, "sites": [["Rb", "4i", 0.1804, 0, 0.7055], ["U", "2a", 0, 0, 0], ["O", "4i", 0.1557, 0, 0.0688], ["Se", "4i", 0.4559, 0, 0.724]], "relaxed_in": "r²SCAN+rVV10", "starting_structure": "a guess, made by putting other elements into another crystal's structure, and relaxing or resizing it with learned potentials"}, "ground_state": {"method": "r²SCAN+rVV10", "program": "dft", "energy_above_hull_meV_per_atom": 0, "magnetic_order": "none"}, "run_times": {"this_property": ["r²SCAN+rVV10 single point with electric field gradients (7 atoms, 225 k-points, 800 eV cutoff): 59 s on 4 vCPUs (AMD EPYC)."]}}